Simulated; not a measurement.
{"formula": "NbMn2Pt", "space_group": "P4/mmm", "property": "relaxed structure and formation energy", "method": {"name": "r²SCAN", "program": "dft", "known_error": "On magnetic metals in our tests, it missed measured formation enthalpies by 0.08 eV per atom and volumes by 2% on average. Its competing phases and elements may have used any of our builds. Put on one zero, their energies agreed within 0.13 meV per atom in nine of ten, but about one magnetic run in fifty ended in another state."}, "notes": ["A learned potential took the relaxation's first steps, and DFT finished it. No distortion of lower symmetry was looked for, except any that an order of spins or orbitals brings, so the crystal may be unstable against one.", "The values with spin–orbit coupling rest on a further run, with no atom moved and the spins started along c. All the others leave it out.", "The hull is built from a list of measured and predicted phases of these elements, in the same method. Most of those were relaxed by a learned potential and then loosely by DFT, which in a few left the potential's cell as it was.", "In our tests the cohesive energies of 22 transition metals missed by 0.4 eV per atom on average, and a compound carries its elements' errors in proportion.", "The states at the Fermi level are averaged over about 0.1 eV.", "The formation energy is relative to bcc Nb, antiferromagnetic δ-Mn (lower in r²SCAN than its usual form) and fcc Pt.", "Our list of phases has no other structure of this formula, so none was compared.", "r²SCAN can give a metal moments that are too large, or that the real one lacks, and can choose the wrong order.", "r²SCAN's large moments on Mn made several metals' volumes over 5% too large in our tests."], "structure": {"cell": {"a": 4.169, "c": 3.449}, "sites": [["Nb", "1a", 0, 0, 0], ["Mn", "2e", 0, 0.5, 0.5], ["Pt", "1c", 0.5, 0.5, 0]], "relaxed_in": "r²SCAN", "before_relaxation": {"source": "a calculated one from the Alexandria database", "space_group": "P4/mmm", "cell": {"a": 4.107, "c": 3.491}, "sites": [["Nb", "1a", 0, 0, 0], ["Mn", "2e", 0, 0.5, 0.5], ["Pt", "1c", 0.5, 0.5, 0]]}}, "values": {"formation_energy_eV_per_atom": -0.396, "energy_above_hull_meV_per_atom": 75, "cohesive_energy_eV_per_atom": 5.04, "band_gap_eV": 0.0, "states_at_fermi_level_per_eV_per_atom": 0.36, "unenhanced_sommerfeld_coefficient_mJ_per_K2_per_mol_of_atoms": 0.84, "density_g_per_cm3": 11.02, "volume_Å3_per_atom": 14.99, "magnetic_order": "ferrimagnetic", "kind_of_order_is_decided_in_this_method": true, "net_moment_μB_per_formula_unit": 4.96, "formation_energy_with_spin_orbit_eV_per_atom": -0.393, "band_gap_with_spin_orbit_eV": 0.0, "states_at_fermi_level_with_spin_orbit_per_eV_per_atom": 0.39, "dimensions_of_bonding": 3, "is_polar": false, "nearest_neighbours_Å": {"Mn–Pt": 2.71, "Nb–Mn": 2.71}, "neighbours": {"Nb": "8 Mn at 2.71 Å, 4 Pt at 2.95 Å and 2 Nb at 3.45 Å", "Mn": "4 Nb at 2.71 Å, 4 Pt at 2.71 Å and 4 Mn at 2.95 Å [cuboctahedron]", "Pt": "8 Mn at 2.71 Å and 4 Nb at 2.95 Å [cuboctahedron]"}, "shortest_distances_of_other_pairs_Å": {"Pt–Pt": 3.45}, "lowest_mixture_of_other_formulas": [{"formula": "Mn3Pt", "space_group": "I4/mmm", "share_of_atoms": 0.667, "formation_energy_eV_per_atom": -0.479, "structure_is_by_analogy": true}, {"formula": "Nb3Pt", "space_group": "Pm-3n", "share_of_atoms": 0.333, "formation_energy_eV_per_atom": -0.457, "structure_is_from": "the Materials Project"}], "energy_above_that_mixture_meV_per_atom": 75}, "run_times": {"relaxation_and_ground_state": ["The learned potential PET-OMat, first guess at the structure, which DFT may not use (4 atoms): 8 s on 4 vCPUs (Intel Xeon).", "r²SCAN single point (4 atoms, 144 k-points, spin-polarised): 9 s on 4 vCPUs (AMD EPYC).", "r²SCAN relaxation (4 atoms, 686 k-points, spin-polarised, 7 steps): 24 s on 4 vCPUs (AMD EPYC).", "r²SCAN relaxation, 4 runs (4 atoms, spin-polarised): from 7 s (600 k-points, 2 steps) to 26 s (3,528 k-points, 7 steps) on 16 vCPUs (AMD EPYC), summing to 62 s.", "r²SCAN single point, 9 runs (spin-polarised, light settings): from 4 s (4 atoms, 500 k-points) to 21 s (8 atoms, 250 k-points) on 4 vCPUs (AMD EPYC), summing to 97 s.", "r²SCAN single point with band energies (4 atoms, 3,328 k-points, bands at 312 k-points, spin-polarised): 10 s on 16 vCPUs (AMD EPYC).", "r²SCAN single point with density of states (4 atoms, 2,662 k-points, spin-polarised): 10 s on 16 vCPUs (AMD EPYC).", "r²SCAN+SOC single point with density of states (4 atoms, 2,662 k-points): 25 s on 16 vCPUs (AMD EPYC).", "Together these used 38 vCPU-minutes."]}}